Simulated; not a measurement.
{"material": "monolayer PdSe₂ on Ag(111)", "family": "contacts to monolayer semiconductors", "design": {"channel": "PdSe2", "contact": "Ag", "face": null}, "system": "monolayer PdSe₂ on Ag(111)", "channel": "PdSe₂", "contact": "Ag", "contact_structure": "fcc", "contact_face": "(111)", "method": "One unstrained sheet on a slab of the contact, relaxed in r²SCAN+rVV10 by our DFT code, with 0.1 eV of Gaussian smearing, from a structure that the learned potential PET-MAD had chosen and relaxed. The free sheet's HSE06 band edges, with spin–orbit shifts from r²SCAN in VASP, are placed by the electrostatic potential at the sheet's innermost atoms. The values are the cells' weighted mean.", "check_against_measurements": {"summary": "Against published spectra of 18 monolayers on clean conductors (such as those of Bruix et al.), hole barriers were 0.20 eV off (root mean square, and 0.64 at worst), and the change from one channel to another 0.13 eV off, while three monolayer transistors' electron barriers (Xing et al. and Liu et al.) were 0.16 to 0.63 eV under the calculated ones. The change from one contact to another is much less sure: in those spectra it was 0.23 eV off, no better than predicting no change (0.20), and in devices, mostly of thicker flakes that were calculated as one sheet, it was 0.34 eV off against 0.42, a gain that rests on one laboratory's series, with only 5 of 14 large calculated changes measured at half their size or more. One more measured contact gave no result, as its relaxation didn't settle. A later comparison, with one spectrum each of MoSSe, WSSe, PtTe₂, phosphorene, arsenene and PbI₂ (such as that of Sakano et al.), was worse: their hole barriers were 0.38 eV off (0.73 for phosphorene), and a change of channel 0.41 eV, against 0.73 for predicting none. Beyond those, only the dichalcogenides of Mo and W, PtSe₂, InSe and GaSe were compared. The other properties, the metallic compounds and most of the other contacts weren't.", "properties": {"electron barrier": {"bar": "missed, with an error of 0.23 eV in a change of contact in spectra, against 0.20 for predicting no change, though it met the bar in devices and, over all the spectra, for a change of channel", "least_change_taken_as_resolved": "0.45 eV"}, "hole barrier": {"bar": "missed, with an error of 0.23 eV in a change of contact in spectra, against 0.20 for predicting no change, though it met the bar in devices and, over all the spectra, for a change of channel", "least_change_taken_as_resolved": "0.45 eV"}}, "failed": {"a barrier's change between two contacts, against spectra": "an error in a change of 0.23 eV, against a bar of 0.40 and 0.20 for predicting no change, though it beat that against devices"}}, "limits": "This is an ideal, clean and static contact to an undoped sheet, unlike a metal that is evaporated straight onto one. The free sheet's edges are moved rigidly, which leaves out the contact's screening of the gap and the mixing of their states. Barriers read from transistors can be far lower. Only pure Fe, Co and Ni have spin, and no charge density wave is looked for, though a contact's free top layer can relax into one. The sheet can shift one thin slab's work function by up to about 0.3 eV.", "caution": "Some of these results are doubtful; see the notes after them.", "definitions": "The electron barrier is the sheet's conduction edge less the Fermi level, and the hole barrier the Fermi level less its valence edge. The spacing is between the two facing planes of atoms. The work of separation parts the two without letting either relax.", "free_sheet": {"structure": "pentagonal", "lattice_A": [5.642, 5.847], "ionisation_energy_eV": 5.971, "electron_affinity_eV": 3.726}, "values": {"electron_barrier_eV": 0.755, "hole_barrier_eV": 1.49, "work_function_of_slab_underside_eV": 4.553, "vacuum_level_change_on_adding_sheet_eV": 0.127, "rigid_work_of_separation_J_per_m2": 0.927, "spacing_between_outer_planes_A": 2.402}, "cells": [{"contact_thickness": "4 planes", "contact_strains": [0.026, -0.0287], "area_A2": 164.92, "weight": 0.5, "values": {"electron_barrier_eV": 0.749, "hole_barrier_eV": 1.496, "work_function_of_slab_underside_eV": 4.559, "vacuum_level_change_on_adding_sheet_eV": 0.116, "rigid_work_of_separation_J_per_m2": 0.915, "spacing_between_outer_planes_A": 2.402}, "largest_force_eV_per_A": 0.021, "structure_from_learned_potential": {"cell_A": [[-11.283, 5.847, 0.0], [-5.642, -11.693, 0.0], [0.0, 0.0, 25.186]], "symbols": ["Se", "Se", "Pd", "Pd", "Se", "Se", "Se", "Se", "Pd", "Pd", "Se", "Se", "Se", "Se", "Pd", "Pd", "Se", "Se", "Se", "Se", "Pd", "Pd", "Se", "Se", "Se", "Se", "Pd", "Pd", "Se", "Se", "Ag", "Ag", "Ag", "Ag", "Ag", "Ag", "Ag", "Ag", "Ag", "Ag", "Ag", "Ag", "Ag", "Ag", "Ag", "Ag", "Ag", "Ag", "Ag", "Ag", "Ag", "Ag", "Ag", "Ag", "Ag", "Ag", "Ag", "Ag", "Ag", "Ag", "Ag", "Ag", "Ag", "Ag", "Ag", "Ag", "Ag", "Ag", "Ag", "Ag", "Ag", "Ag", "Ag", "Ag", "Ag", "Ag", "Ag", "Ag", "Ag", "Ag", "Ag", "Ag", "Ag", "Ag", "Ag", "Ag", "Ag", "Ag", "Ag", "Ag", "Ag", "Ag", "Ag", "Ag", "Ag", "Ag", "Ag", "Ag", "Ag", "Ag", "Ag", "Ag", "Ag", "Ag", "Ag", "Ag", "Ag", "Ag", "Ag", "Ag", "Ag", "Ag", "Ag", "Ag", "Ag", "Ag", "Ag", "Ag", "Ag", "Ag", "Ag", "Ag"], "positions_A": [[-26.219, -12.003, 18.086], [-24.661, -9.12, 18.031], [-24.079, -11.305, 17.114], [-21.182, -8.377, 17.242], [-23.414, -7.669, 16.563], [-21.802, -10.621, 16.501], [-26.254, -6.205, 18.086], [-24.671, -3.244, 18.186], [-24.076, -5.439, 17.299], [-21.191, -2.527, 17.306], [-23.441, -1.89, 16.596], [-21.82, -4.764, 16.614], [-20.585, -12.033, 18.059], [-19.02, -9.124, 18.112], [-18.424, -11.296, 17.168], [-15.553, -8.367, 17.303], [-17.794, -7.69, 16.615], [-16.147, -10.592, 16.539], [-20.619, -6.193, 18.154], [-19.018, -3.233, 18.178], [-18.459, -5.446, 17.32], [-15.546, -2.533, 17.19], [-17.812, -1.91, 16.517], [-16.223, -4.797, 16.583], [-14.964, -6.161, 18.126], [-13.375, -3.245, 18.065], [-12.817, -5.456, 17.205], [-9.89, -2.535, 17.135], [-12.149, -1.866, 16.482], [-10.563, -4.816, 16.518], [0.016, 0.064, 14.085], [-2.906, 0.319, 14.191], [-1.71, -2.236, 14.099], [-7.11, 3.102, 14.101], [-5.886, 0.561, 14.087], [-4.599, -1.985, 14.137], [-3.375, -4.515, 14.147], [-10.011, 3.373, 14.147], [-8.78, 0.82, 14.176], [-7.598, -1.73, 14.102], [-6.406, -4.287, 14.099], [-5.078, -6.815, 14.1], [-11.795, 1.055, 14.081], [-10.462, -1.486, 14.112], [-9.269, -4.002, 14.139], [-8.079, -6.542, 14.168], [-6.878, -9.098, 14.11], [-13.49, -1.21, 14.123], [-12.287, -3.767, 14.124], [-10.999, -6.289, 14.087], [-9.777, -8.815, 14.151], [-15.173, -3.486, 14.144], [-13.954, -6.035, 14.184], [-15.371, -5.169, 11.769], [-7.032, -10.761, 11.769], [-11.447, 4.237, 11.769], [-11.201, -7.965, 11.769], [-4.333, 1.186, 11.769], [-3.107, -1.356, 11.769], [-1.88, -3.898, 11.769], [-8.503, 3.982, 11.769], [-7.277, 1.44, 11.769], [-6.05, -1.102, 11.769], [-4.824, -3.644, 11.769], [-3.598, -6.186, 11.769], [-10.22, 1.695, 11.769], [-8.994, -0.847, 11.769], [-7.767, -3.389, 11.769], [-6.541, -5.931, 11.769], [-5.314, -8.473, 11.769], [-11.937, -0.593, 11.769], [-10.711, -3.135, 11.769], [-9.484, -5.677, 11.769], [-8.258, -8.219, 11.769], [-13.654, -2.881, 11.769], [-12.428, -5.423, 11.769], [-13.818, -4.491, 9.39], [-5.478, -10.083, 9.39], [-9.893, 4.914, 9.39], [-9.648, -7.287, 9.39], [-8.422, -9.829, 9.39], [-1.554, -0.678, 9.39], [-11.61, 2.627, 9.39], [-12.591, -7.033, 9.39], [-5.723, 2.118, 9.39], [-4.497, -0.424, 9.39], [-3.27, -2.966, 9.39], [-13.327, 0.339, 9.39], [-8.667, 2.372, 9.39], [-7.44, -0.17, 9.39], [-6.214, -2.711, 9.39], [-4.988, -5.253, 9.39], [-3.761, -7.795, 9.39], [-10.384, 0.085, 9.39], [-9.157, -2.457, 9.39], [-7.931, -4.999, 9.39], [-6.704, -7.541, 9.39], [-12.101, -2.203, 9.39], [-10.874, -4.745, 9.39], [-12.264, -3.813, 7.0], [-15.208, -3.559, 7.0], [-13.981, -6.101, 7.0], [-8.094, -6.609, 7.0], [-6.868, -9.151, 7.0], [0.0, 0.0, 7.0], [-10.057, 3.305, 7.0], [-11.038, -6.355, 7.0], [-9.811, -8.897, 7.0], [-2.943, 0.254, 7.0], [-1.717, -2.288, 7.0], [-11.774, 1.017, 7.0], [-7.113, 3.05, 7.0], [-5.887, 0.508, 7.0], [-4.66, -2.034, 7.0], [-3.434, -4.576, 7.0], [-13.491, -1.271, 7.0], [-8.83, 0.763, 7.0], [-7.604, -1.779, 7.0], [-6.377, -4.321, 7.0], [-5.151, -6.863, 7.0], [-10.547, -1.525, 7.0], [-9.321, -4.067, 7.0]]}, "structure_after_dft": {"cell_A": [[-11.283, 5.847, 0.0], [-5.642, -11.693, 0.0], [0.0, 0.0, 25.186]], "symbols": ["Se", "Se", "Pd", "Pd", "Se", "Se", "Se", "Se", "Pd", "Pd", "Se", "Se", "Se", "Se", "Pd", "Pd", "Se", "Se", "Se", "Se", "Pd", "Pd", "Se", "Se", "Se", "Se", "Pd", "Pd", "Se", "Se", "Ag", "Ag", "Ag", "Ag", "Ag", "Ag", "Ag", "Ag", "Ag", "Ag", "Ag", "Ag", "Ag", "Ag", "Ag", "Ag", "Ag", "Ag", "Ag", "Ag", "Ag", "Ag", "Ag", "Ag", "Ag", "Ag", "Ag", "Ag", "Ag", "Ag", "Ag", "Ag", "Ag", "Ag", "Ag", "Ag", "Ag", "Ag", "Ag", "Ag", "Ag", "Ag", "Ag", "Ag", "Ag", "Ag", "Ag", "Ag", "Ag", "Ag", "Ag", "Ag", "Ag", "Ag", "Ag", "Ag", "Ag", "Ag", "Ag", "Ag", "Ag", "Ag", "Ag", "Ag", "Ag", "Ag", "Ag", "Ag", "Ag", "Ag", "Ag", "Ag", "Ag", "Ag", "Ag", "Ag", "Ag", "Ag", "Ag", "Ag", "Ag", "Ag", "Ag", "Ag", "Ag", "Ag", "Ag", "Ag", "Ag", "Ag", "Ag", "Ag"], "positions_A": [[-26.134, -12.029, 18.061], [-24.698, -9.148, 17.984], [-24.053, -11.278, 16.986], [-21.168, -8.345, 17.186], [-23.418, -7.65, 16.53], [-21.741, -10.595, 16.455], [-26.201, -6.225, 18.063], [-24.694, -3.26, 18.188], [-24.055, -5.415, 17.229], [-21.172, -2.512, 17.221], [-23.442, -1.89, 16.551], [-21.784, -4.762, 16.566], [-20.524, -12.063, 18.047], [-19.043, -9.134, 18.128], [-18.399, -11.263, 17.108], [-15.538, -8.344, 17.234], [-17.807, -7.683, 16.601], [-16.109, -10.577, 16.501], [-20.573, -6.192, 18.16], [-19.054, -3.258, 18.188], [-18.446, -5.428, 17.261], [-15.538, -2.506, 17.08], [-17.823, -1.895, 16.446], [-16.208, -4.787, 16.526], [-14.895, -6.163, 18.09], [-13.418, -3.284, 18.022], [-12.799, -5.438, 17.07], [-9.886, -2.501, 17.024], [-12.168, -1.832, 16.428], [-10.518, -4.798, 16.448], [0.012, 0.068, 14.063], [-2.919, 0.326, 14.159], [-1.711, -2.228, 14.083], [-7.112, 3.103, 14.079], [-5.89, 0.566, 14.068], [-4.604, -1.976, 14.126], [-3.388, -4.505, 14.108], [-10.019, 3.386, 14.132], [-8.797, 0.835, 14.146], [-7.6, -1.714, 14.076], [-6.408, -4.277, 14.089], [-5.089, -6.804, 14.084], [-11.797, 1.061, 14.07], [-10.47, -1.475, 14.098], [-9.271, -3.99, 14.1], [-8.078, -6.538, 14.132], [-6.884, -9.102, 14.083], [-13.492, -1.204, 14.09], [-12.291, -3.76, 14.103], [-11.005, -6.28, 14.068], [-9.786, -8.805, 14.134], [-15.176, -3.476, 14.118], [-13.953, -6.027, 14.153], [-15.371, -5.169, 11.765], [-7.032, -10.761, 11.765], [-11.447, 4.237, 11.765], [-11.201, -7.965, 11.765], [-4.333, 1.186, 11.765], [-3.107, -1.356, 11.765], [-1.88, -3.898, 11.765], [-8.503, 3.982, 11.765], [-7.277, 1.44, 11.765], [-6.05, -1.102, 11.765], [-4.824, -3.644, 11.765], [-3.598, -6.186, 11.765], [-10.22, 1.695, 11.765], [-8.994, -0.847, 11.765], [-7.767, -3.389, 11.765], [-6.541, -5.931, 11.765], [-5.314, -8.473, 11.765], [-11.937, -0.593, 11.765], [-10.711, -3.135, 11.765], [-9.484, -5.677, 11.765], [-8.258, -8.219, 11.765], [-13.654, -2.881, 11.765], [-12.428, -5.423, 11.765], [-13.818, -4.491, 9.421], [-5.478, -10.083, 9.421], [-9.893, 4.914, 9.421], [-9.648, -7.287, 9.421], [-8.422, -9.829, 9.421], [-1.554, -0.678, 9.421], [-11.61, 2.627, 9.421], [-12.591, -7.033, 9.421], [-5.723, 2.118, 9.421], [-4.497, -0.424, 9.421], [-3.27, -2.966, 9.421], [-13.327, 0.339, 9.421], [-8.667, 2.372, 9.421], [-7.44, -0.17, 9.421], [-6.214, -2.711, 9.421], [-4.988, -5.253, 9.421], [-3.761, -7.795, 9.421], [-10.384, 0.085, 9.421], [-9.157, -2.457, 9.421], [-7.931, -4.999, 9.421], [-6.704, -7.541, 9.421], [-12.101, -2.203, 9.421], [-10.874, -4.745, 9.421], [-12.264, -3.813, 7.069], [-15.208, -3.559, 7.069], [-13.981, -6.101, 7.069], [-8.094, -6.609, 7.069], [-6.868, -9.151, 7.069], [0.0, 0.0, 7.069], [-10.057, 3.305, 7.069], [-11.038, -6.355, 7.069], [-9.811, -8.897, 7.069], [-2.943, 0.254, 7.069], [-1.717, -2.288, 7.069], [-11.774, 1.017, 7.069], [-7.113, 3.05, 7.069], [-5.887, 0.508, 7.069], [-4.66, -2.034, 7.069], [-3.434, -4.576, 7.069], [-13.491, -1.271, 7.069], [-8.83, 0.763, 7.069], [-7.604, -1.779, 7.069], [-6.377, -4.321, 7.069], [-5.151, -6.863, 7.069], [-10.547, -1.525, 7.069], [-9.321, -4.067, 7.069]]}}, {"contact_thickness": "5 planes", "contact_strains": [0.026, -0.0287], "area_A2": 164.92, "weight": 0.5, "values": {"electron_barrier_eV": 0.76, "hole_barrier_eV": 1.485, "work_function_of_slab_underside_eV": 4.548, "vacuum_level_change_on_adding_sheet_eV": 0.138, "rigid_work_of_separation_J_per_m2": 0.94, "spacing_between_outer_planes_A": 2.402}, "largest_force_eV_per_A": 0.029, "structure_from_learned_potential": {"cell_A": [[-11.283, 5.847, 0.0], [-5.642, -11.693, 0.0], [0.0, 0.0, 27.577]], "symbols": ["Se", "Se", "Pd", "Pd", "Se", "Se", "Se", "Se", "Pd", "Pd", "Se", "Se", "Se", "Se", "Pd", "Pd", "Se", "Se", "Se", "Se", "Pd", "Pd", "Se", "Se", "Se", "Se", "Pd", "Pd", "Se", "Se", "Ag", "Ag", "Ag", "Ag", "Ag", "Ag", "Ag", "Ag", "Ag", "Ag", "Ag", "Ag", "Ag", "Ag", "Ag", "Ag", "Ag", "Ag", "Ag", "Ag", "Ag", "Ag", "Ag", "Ag", "Ag", "Ag", "Ag", "Ag", "Ag", "Ag", "Ag", "Ag", "Ag", "Ag", "Ag", "Ag", "Ag", "Ag", "Ag", "Ag", "Ag", "Ag", "Ag", "Ag", "Ag", "Ag", "Ag", "Ag", "Ag", "Ag", "Ag", "Ag", "Ag", "Ag", "Ag", "Ag", "Ag", "Ag", "Ag", "Ag", "Ag", "Ag", "Ag", "Ag", "Ag", "Ag", "Ag", "Ag", "Ag", "Ag", "Ag", "Ag", "Ag", "Ag", "Ag", "Ag", "Ag", "Ag", "Ag", "Ag", "Ag", "Ag", "Ag", "Ag", "Ag", "Ag", "Ag", "Ag", "Ag", "Ag", "Ag", "Ag", "Ag", "Ag", "Ag", "Ag", "Ag", "Ag", "Ag", "Ag", "Ag", "Ag", "Ag", "Ag", "Ag", "Ag", "Ag", "Ag", "Ag", "Ag", "Ag", "Ag", "Ag", "Ag", "Ag"], "positions_A": [[-26.221, -12.002, 20.476], [-24.663, -9.119, 20.421], [-24.081, -11.304, 19.503], [-21.184, -8.376, 19.632], [-23.416, -7.668, 18.954], [-21.804, -10.62, 18.891], [-26.255, -6.204, 20.476], [-24.673, -3.243, 20.577], [-24.078, -5.438, 19.689], [-21.192, -2.526, 19.696], [-23.443, -1.889, 18.986], [-21.822, -4.763, 19.004], [-20.587, -12.032, 20.45], [-19.022, -9.123, 20.503], [-18.426, -11.294, 19.558], [-15.554, -8.366, 19.693], [-17.796, -7.689, 19.005], [-16.149, -10.591, 18.93], [-20.62, -6.192, 20.545], [-19.02, -3.232, 20.568], [-18.461, -5.445, 19.709], [-15.547, -2.532, 19.58], [-17.814, -1.909, 18.907], [-16.225, -4.796, 18.974], [-14.966, -6.16, 20.516], [-13.377, -3.244, 20.455], [-12.819, -5.455, 19.594], [-9.892, -2.534, 19.526], [-12.151, -1.865, 18.873], [-10.564, -4.815, 18.909], [0.016, 0.063, 16.476], [-2.907, 0.318, 16.581], [-1.711, -2.237, 16.49], [-7.111, 3.101, 16.493], [-5.886, 0.56, 16.478], [-4.599, -1.986, 16.527], [-3.376, -4.516, 16.536], [-10.012, 3.372, 16.537], [-8.781, 0.82, 16.567], [-7.598, -1.73, 16.493], [-6.407, -4.288, 16.49], [-5.078, -6.815, 16.49], [-11.796, 1.054, 16.472], [-10.462, -1.486, 16.502], [-9.27, -4.003, 16.529], [-8.08, -6.543, 16.558], [-6.879, -9.099, 16.501], [-13.491, -1.211, 16.514], [-12.287, -3.768, 16.515], [-10.999, -6.29, 16.478], [-9.778, -8.816, 16.541], [-15.173, -3.487, 16.534], [-13.954, -6.036, 16.574], [-15.371, -5.169, 14.157], [-7.032, -10.761, 14.157], [-11.447, 4.237, 14.157], [-11.201, -7.965, 14.157], [-4.333, 1.186, 14.157], [-3.107, -1.356, 14.157], [-1.88, -3.898, 14.157], [-8.503, 3.982, 14.157], [-7.277, 1.44, 14.157], [-6.05, -1.102, 14.157], [-4.824, -3.644, 14.157], [-3.598, -6.186, 14.157], [-10.22, 1.695, 14.157], [-8.994, -0.847, 14.157], [-7.767, -3.389, 14.157], [-6.541, -5.931, 14.157], [-5.314, -8.473, 14.157], [-11.937, -0.593, 14.157], [-10.711, -3.135, 14.157], [-9.484, -5.677, 14.157], [-8.258, -8.219, 14.157], [-13.654, -2.881, 14.157], [-12.428, -5.423, 14.157], [-13.818, -4.491, 11.776], [-5.478, -10.083, 11.776], [-9.893, 4.914, 11.776], [-9.648, -7.287, 11.776], [-8.422, -9.829, 11.776], [-1.554, -0.678, 11.776], [-11.61, 2.627, 11.776], [-12.591, -7.033, 11.776], [-5.723, 2.118, 11.776], [-4.497, -0.424, 11.776], [-3.27, -2.966, 11.776], [-13.327, 0.339, 11.776], [-8.667, 2.372, 11.776], [-7.44, -0.17, 11.776], [-6.214, -2.711, 11.776], [-4.988, -5.253, 11.776], [-3.761, -7.795, 11.776], [-10.384, 0.085, 11.776], [-9.157, -2.457, 11.776], [-7.931, -4.999, 11.776], [-6.704, -7.541, 11.776], [-12.101, -2.203, 11.776], [-10.874, -4.745, 11.776], [-12.264, -3.813, 9.389], [-15.208, -3.559, 9.389], [-13.981, -6.101, 9.389], [-8.094, -6.609, 9.389], [-6.868, -9.151, 9.389], [0.0, 0.0, 9.389], [-10.057, 3.305, 9.389], [-11.038, -6.355, 9.389], [-9.811, -8.897, 9.389], [-2.943, 0.254, 9.389], [-1.717, -2.288, 9.389], [-11.774, 1.017, 9.389], [-7.113, 3.05, 9.389], [-5.887, 0.508, 9.389], [-4.66, -2.034, 9.389], [-3.434, -4.576, 9.389], [-13.491, -1.271, 9.389], [-8.83, 0.763, 9.389], [-7.604, -1.779, 9.389], [-6.377, -4.321, 9.389], [-5.151, -6.863, 9.389], [-10.547, -1.525, 9.389], [-9.321, -4.067, 9.389], [-10.711, -3.135, 7.0], [-13.654, -2.881, 7.0], [-12.428, -5.423, 7.0], [-6.541, -5.931, 7.0], [-5.314, -8.473, 7.0], [-15.371, -5.169, 7.0], [-8.503, 3.982, 7.0], [-9.484, -5.677, 7.0], [-8.258, -8.219, 7.0], [-7.032, -10.761, 7.0], [-11.447, 4.237, 7.0], [-10.22, 1.695, 7.0], [-11.201, -7.965, 7.0], [-4.333, 1.186, 7.0], [-3.107, -1.356, 7.0], [-1.88, -3.898, 7.0], [-11.937, -0.593, 7.0], [-7.277, 1.44, 7.0], [-6.05, -1.102, 7.0], [-4.824, -3.644, 7.0], [-3.598, -6.186, 7.0], [-8.994, -0.847, 7.0], [-7.767, -3.389, 7.0]]}, "structure_after_dft": {"cell_A": [[-11.283, 5.847, 0.0], [-5.642, -11.693, 0.0], [0.0, 0.0, 27.577]], "symbols": ["Se", "Se", "Pd", "Pd", "Se", "Se", "Se", "Se", "Pd", "Pd", "Se", "Se", "Se", "Se", "Pd", "Pd", "Se", "Se", "Se", "Se", "Pd", "Pd", "Se", "Se", "Se", "Se", "Pd", "Pd", "Se", "Se", "Ag", "Ag", "Ag", "Ag", "Ag", "Ag", "Ag", "Ag", "Ag", "Ag", "Ag", "Ag", "Ag", "Ag", "Ag", "Ag", "Ag", "Ag", "Ag", "Ag", "Ag", "Ag", "Ag", "Ag", "Ag", "Ag", "Ag", "Ag", "Ag", "Ag", "Ag", "Ag", "Ag", "Ag", "Ag", "Ag", "Ag", "Ag", "Ag", "Ag", "Ag", "Ag", "Ag", "Ag", "Ag", "Ag", "Ag", "Ag", "Ag", "Ag", "Ag", "Ag", "Ag", "Ag", "Ag", "Ag", "Ag", "Ag", "Ag", "Ag", "Ag", "Ag", "Ag", "Ag", "Ag", "Ag", "Ag", "Ag", "Ag", "Ag", "Ag", "Ag", "Ag", "Ag", "Ag", "Ag", "Ag", "Ag", "Ag", "Ag", "Ag", "Ag", "Ag", "Ag", "Ag", "Ag", "Ag", "Ag", "Ag", "Ag", "Ag", "Ag", "Ag", "Ag", "Ag", "Ag", "Ag", "Ag", "Ag", "Ag", "Ag", "Ag", "Ag", "Ag", "Ag", "Ag", "Ag", "Ag", "Ag", "Ag", "Ag", "Ag", "Ag", "Ag", "Ag"], "positions_A": [[-26.123, -12.03, 20.447], [-24.699, -9.143, 20.35], [-24.049, -11.272, 19.358], [-21.164, -8.34, 19.565], [-23.412, -7.648, 18.908], [-21.738, -10.59, 18.837], [-26.191, -6.228, 20.427], [-24.689, -3.257, 20.556], [-24.049, -5.409, 19.593], [-21.172, -2.506, 19.601], [-23.439, -1.883, 18.931], [-21.778, -4.753, 18.936], [-20.518, -12.066, 20.425], [-19.037, -9.128, 20.503], [-18.397, -11.256, 19.484], [-15.538, -8.338, 19.617], [-17.803, -7.678, 18.983], [-16.112, -10.567, 18.879], [-20.567, -6.191, 20.541], [-19.055, -3.256, 20.565], [-18.442, -5.424, 19.639], [-15.54, -2.502, 19.448], [-17.824, -1.891, 18.82], [-16.206, -4.784, 18.9], [-14.888, -6.164, 20.48], [-13.424, -3.281, 20.397], [-12.797, -5.433, 19.45], [-9.886, -2.497, 19.384], [-12.171, -1.829, 18.811], [-10.518, -4.797, 18.824], [0.013, 0.07, 16.44], [-2.918, 0.326, 16.538], [-1.71, -2.226, 16.464], [-7.111, 3.106, 16.459], [-5.888, 0.57, 16.444], [-4.603, -1.974, 16.499], [-3.387, -4.503, 16.491], [-10.016, 3.388, 16.507], [-8.796, 0.836, 16.527], [-7.6, -1.712, 16.456], [-6.404, -4.274, 16.467], [-5.091, -6.801, 16.461], [-11.794, 1.064, 16.446], [-10.47, -1.472, 16.471], [-9.27, -3.987, 16.481], [-8.078, -6.535, 16.511], [-6.882, -9.101, 16.463], [-13.492, -1.201, 16.47], [-12.289, -3.756, 16.485], [-11.004, -6.278, 16.445], [-9.784, -8.803, 16.511], [-15.175, -3.473, 16.497], [-13.952, -6.025, 16.532], [-15.371, -5.169, 14.138], [-7.032, -10.761, 14.138], [-11.447, 4.237, 14.138], [-11.201, -7.965, 14.138], [-4.333, 1.186, 14.138], [-3.107, -1.356, 14.138], [-1.88, -3.898, 14.138], [-8.503, 3.982, 14.138], [-7.277, 1.44, 14.138], [-6.05, -1.102, 14.138], [-4.824, -3.644, 14.138], [-3.598, -6.186, 14.138], [-10.22, 1.695, 14.138], [-8.994, -0.847, 14.138], [-7.767, -3.389, 14.138], [-6.541, -5.931, 14.138], [-5.314, -8.473, 14.138], [-11.937, -0.593, 14.138], [-10.711, -3.135, 14.138], [-9.484, -5.677, 14.138], [-8.258, -8.219, 14.138], [-13.654, -2.881, 14.138], [-12.428, -5.423, 14.138], [-13.818, -4.491, 11.788], [-5.478, -10.083, 11.788], [-9.893, 4.914, 11.788], [-9.648, -7.287, 11.788], [-8.422, -9.829, 11.788], [-1.554, -0.678, 11.788], [-11.61, 2.627, 11.788], [-12.591, -7.033, 11.788], [-5.723, 2.118, 11.788], [-4.497, -0.424, 11.788], [-3.27, -2.966, 11.788], [-13.327, 0.339, 11.788], [-8.667, 2.372, 11.788], [-7.44, -0.17, 11.788], [-6.214, -2.711, 11.788], [-4.988, -5.253, 11.788], [-3.761, -7.795, 11.788], [-10.384, 0.085, 11.788], [-9.157, -2.457, 11.788], [-7.931, -4.999, 11.788], [-6.704, -7.541, 11.788], [-12.101, -2.203, 11.788], [-10.874, -4.745, 11.788], [-12.264, -3.813, 9.44], [-15.208, -3.559, 9.44], [-13.981, -6.101, 9.44], [-8.094, -6.609, 9.44], [-6.868, -9.151, 9.44], [0.0, 0.0, 9.44], [-10.057, 3.305, 9.44], [-11.038, -6.355, 9.44], [-9.811, -8.897, 9.44], [-2.943, 0.254, 9.44], [-1.717, -2.288, 9.44], [-11.774, 1.017, 9.44], [-7.113, 3.05, 9.44], [-5.887, 0.508, 9.44], [-4.66, -2.034, 9.44], [-3.434, -4.576, 9.44], [-13.491, -1.271, 9.44], [-8.83, 0.763, 9.44], [-7.604, -1.779, 9.44], [-6.377, -4.321, 9.44], [-5.151, -6.863, 9.44], [-10.547, -1.525, 9.44], [-9.321, -4.067, 9.44], [-10.711, -3.135, 7.084], [-13.654, -2.881, 7.084], [-12.428, -5.423, 7.084], [-6.541, -5.931, 7.084], [-5.314, -8.473, 7.084], [-15.371, -5.169, 7.084], [-8.503, 3.982, 7.084], [-9.484, -5.677, 7.084], [-8.258, -8.219, 7.084], [-7.032, -10.761, 7.084], [-11.447, 4.237, 7.084], [-10.22, 1.695, 7.084], [-11.201, -7.965, 7.084], [-4.333, 1.186, 7.084], [-3.107, -1.356, 7.084], [-1.88, -3.898, 7.084], [-11.937, -0.593, 7.084], [-7.277, 1.44, 7.084], [-6.05, -1.102, 7.084], [-4.824, -3.644, 7.084], [-3.598, -6.186, 7.084], [-8.994, -0.847, 7.084], [-7.767, -3.389, 7.084]]}}], "notes_on_the_results": {"known_limit": "For monolayer PdSe₂ on Ag(111), the barriers depend on where in the sheet its HSE06 edges are lined up. If r²SCAN+rVV10's potential is read at the face that is away from the contact, in place of the innermost atoms, the electron barrier is about 0.25 eV higher, and the hole barrier as much lower, which is 11% of the sheet's gap. Which reading is the better is untested here, so that is an uncertainty, and not a correction. Both come from the same runs of our DFT code, and differ because the contact doesn't shift the potential evenly through the sheet.", "notes": ["some of the sheet's atoms lie about a bond's length from the contact's, so mixed states may lie in its gap"]}, "run_times": ["starting structure from the learned potential PET-MAD, 2 runs (122 to 145 atoms): 97 to 111 s each on 16 vCPUs (AMD EPYC).", "r²SCAN+rVV10 relaxation in our DFT code, 2 runs (122 to 145 atoms): 963 to 1,606 s each on 60 vCPUs (AMD EPYC, Intel Xeon).", "r²SCAN+rVV10 single point in our DFT code, 2 runs (122 to 145 atoms): 194 to 367 s each on 60 vCPUs (AMD EPYC).", "r²SCAN+rVV10 single points on the whole and its two parts in our DFT code, 2 runs (122 to 145 atoms): 272 to 351 s each on 60 vCPUs (AMD EPYC, Intel Xeon)."]}